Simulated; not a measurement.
{"formula": "Ni(H2PO4)2·2H2O", "space_group": "P2_1/c", "property": "electric field gradients and quadrupole couplings", "method": {"name": "r²SCAN+U+rVV10 (U = 2.4 eV on Ni)", "program": "our DFT code", "known_error": "In our tests on 74 crystals, none a known magnet or with a U, 83 quadrupole couplings lay typically 10% from the measured ones, but small ones can be far off, and in four salts with nearly degenerate d orbitals Fe's Mössbauer splittings were mostly 1.6 to 3 times too large."}, "notes": ["The gradients are for atoms at rest. Vzz is the tensor's principal value of largest size. A coupling is the size of eQVzz/h, for the isotope's tabulated quadrupole moment Q (Stone, IAEA, INDC(NDS)-0833, 2021). A site's number counts its element's sites in the structure's order.", "The gradient at Ni is less sure than the known error says. In our repeats of gradients over 0.3 × 10²¹ V/m² that passed our other checks, our DFT code's and VASP's sizes differed by over a quarter at 17 of 48 sites of Ni and 12 of 44 of Ir, against 4% of all others.", "The gradients are those of the magnetic state, whose order, uneven filling of the orbitals or slight distortion can give a site a gradient or an asymmetry that the structure's symmetry forbids. Where it makes a site's atoms differ, the largest is given. An NQR line leaves out the hyperfine field of that order, which would split it.", "Our tests had no ²H. Where water or a CH₃, NH₃ or NH₄ group turns, a measured coupling is an average, and can be far smaller.", "The remaining notes are on the crystal's structure and ground state.", "In our tests on oxides of divalent Mn or Ni, the gap in r²SCAN with a U was mostly too narrow, by up to 1.8 eV.", "r²SCAN+U+rVV10 can choose the wrong magnetic order, or give one to a crystal that really has none."], "caution": "Some of these results are doubtful; see the notes after them.", "values": {"sites": {"Ni": {"Vzz_1e21_V_per_m2": -1.76, "asymmetry": 0.1, "isotope": "61Ni", "quadrupole_coupling_size_MHz": 6.9, "highest_NQR_line_MHz": 3.45}, "H1": {"Vzz_1e21_V_per_m2": 2.33, "asymmetry": 0.11, "isotope": "2H", "quadrupole_coupling_size_MHz": 0.161, "highest_NQR_line_MHz": 0.125}, "H2": {"Vzz_1e21_V_per_m2": 2.82, "asymmetry": 0.1, "isotope": "2H", "quadrupole_coupling_size_MHz": 0.195, "highest_NQR_line_MHz": 0.151}, "H3": {"Vzz_1e21_V_per_m2": 3.19, "asymmetry": 0.09, "isotope": "2H", "quadrupole_coupling_size_MHz": 0.22, "highest_NQR_line_MHz": 0.17}, "H4": {"Vzz_1e21_V_per_m2": 2.86, "asymmetry": 0.1, "isotope": "2H", "quadrupole_coupling_size_MHz": 0.197, "highest_NQR_line_MHz": 0.153}, "P": {"Vzz_1e21_V_per_m2": 3.15, "asymmetry": 0.97}, "O1": {"Vzz_1e21_V_per_m2": 9.27, "asymmetry": 0.31, "Vzz_axis": "towards a neighbouring P", "isotope": "17O", "quadrupole_coupling_size_MHz": 5.74, "highest_NQR_line_MHz": 1.69}, "O2": {"Vzz_1e21_V_per_m2": 8.72, "asymmetry": 0.55, "Vzz_axis": "towards a neighbouring P", "isotope": "17O", "quadrupole_coupling_size_MHz": 5.39, "highest_NQR_line_MHz": 1.54}, "O3": {"Vzz_1e21_V_per_m2": 10.5, "asymmetry": 0.99, "isotope": "17O", "quadrupole_coupling_size_MHz": 6.53, "highest_NQR_line_MHz": 1.73}, "O4": {"Vzz_1e21_V_per_m2": 12.4, "asymmetry": 0.74, "Vzz_axis": "at 30° to the line to its nearest atom, an H", "isotope": "17O", "quadrupole_coupling_size_MHz": 7.66, "highest_NQR_line_MHz": 2.12}, "O5": {"Vzz_1e21_V_per_m2": -10.3, "asymmetry": 0.8, "Vzz_axis": "at 86° to the line to its nearest atom, an H", "isotope": "17O", "quadrupole_coupling_size_MHz": 6.38, "highest_NQR_line_MHz": 1.74}}}, "structure": {"cell": {"a": 5.211, "b": 9.792, "c": 8.569, "beta": 124.29}, "sites": [["Ni", "2a", 0, 0, 0], ["H", "4e", 0.1199, 0.2209, 0.5095], ["H", "4e", 0.4126, 0.5755, 0.3393], ["H", "4e", 0.4244, 0.0487, 0.7323], ["H", "4e", 0.4641, 0.611, 0.1017], ["P", "4e", 0.0986, 0.7156, 0.8387], ["O", "4e", 0.0127, 0.1678, 0.8578], ["O", "4e", 0.1325, 0.6306, 0.3631], ["O", "4e", 0.1393, 0.1651, 0.6154], ["O", "4e", 0.4167, 0.6431, 0.9777], ["O", "4e", 0.462, 0.0363, 0.2047]], "relaxed_in": "r²SCAN+U+rVV10 (U = 2.4 eV on Ni)", "starting_structure": "a calculated one from the Materials Project"}, "ground_state": {"method": "r²SCAN+U+rVV10", "program": "our DFT code", "energy_above_hull_meV_per_atom": 0, "magnetic_order": "antiferromagnetic"}, "notes_on_the_results": {"notes": ["By Löwdin's projections, O3's p orbital along the axis of Vzz holds 1.49 electrons, and the two across it 1.79 each on average; O4's p orbital along the axis of Vzz holds 1.46 electrons, and the two across it 1.81 each on average; O5's p orbital along the axis of Vzz holds 1.87 electrons, and the two across it 1.60 each on average. These counts move charge from anions to cations, so they compare only between sites with like neighbours, and to about 0.03 electron. In our tests such counts followed large changes of a gradient, but not always those of about 10%.", "Where the asymmetry is near 1, Vzz's sign and axis say little."]}, "run_times": {"this_property": ["Our DFT code, r²SCAN+U+rVV10 single point with electric field gradients (42 atoms, 108 k-points, spin-polarised): 57 s on 16 vCPUs (AMD EPYC).", "Our DFT code, r²SCAN+U+rVV10 single point (42 atoms, 108 k-points, spin-polarised): 93 s on 16 vCPUs (Intel Xeon).", "Together these used 40 vCPU-minutes."]}}